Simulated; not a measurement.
{"formula": "LaZnPO", "space_group": "P4/nmm", "property": "doping limits", "method": {"name": "r²SCAN supercells of the charged native defects, at one k-point, corrected for their size, and set against HSE06's band edges", "program": "VASP 6.6.1, with our DFT code for the band edges and the permittivity, and pydefect 0.10.1 for the correction", "known_error": "Where two crystals' limits differed by 0.75 eV or more, the one with the lower value had reached the higher measured carrier density in 26 of 26 p-type pairs, mostly against three oxides, and 36 of 47 n-type ones, and in wide gaps the limits can be too hopeful by 0.7 eV or more."}, "notes": ["The limits are from vacancies of La, Zn, P and O; interstitial La, Zn, P and O; the antisites O on P, O on La, O on Zn, P on La, P on Zn, La on O, La on P, La on Zn, Zn on O, Zn on P, P on O and Zn on La. Net charges are in brackets, with any spin. With its electrons paired, each is taken at its usual charges, or, if it has none, at growing charges of both signs, up to one that is too great for it, and beyond 4 only as far as its ions' full charges lead. Unpaired electrons are tried where one of those states has a level for them. A listed state needn't be the defect's stable one anywhere in the gap, and at a high charge may include carriers that the host traps beside it. The supercell has 64 atoms, and its images lie 11.4 Å apart. There, at one mean-value k-point, away from Γ, VASP relaxed 129 defect structures with PBEsol, and then, with r²SCAN, each defect's best at each charge that it held. A relaxation stops, often at its first step in the second functional, once it is predicted to gain under 4 meV more in the first or 8 meV in the second, and that gain is counted. One that runs out of steps may have up to 50 meV left. The size correction (after Kumagai and Oba) uses a static permittivity of 19 to 26 by axis.", "A limit is the Fermi level at which the first of these native defects costs nothing, and says nothing of whether a dopant dissolves or is shallow."], "values": {"host_band_gap_eV": 1.43, "p_type_limit_above_valence_band_eV": 0.01, "n_type_limit_below_conduction_band_eV": 0.03, "growth_for_these_limits": "the best for each doping"}, "structure": {"origin_choice": 2, "cell": {"a": 4.028, "c": 8.94}, "sites": [["La", "2c", 0.25, 0.25, 0.3608], ["Zn", "2a", 0.75, 0.25, 0], ["P", "2c", 0.25, 0.25, 0.8388], ["O", "2b", 0.75, 0.25, 0.5]], "relaxed_in": "r²SCAN", "starting_structure": "a calculated one from the Materials Project"}, "ground_state": {"method": "r²SCAN", "program": "our DFT code", "energy_above_hull_meV_per_atom": 0, "magnetic_order": "none"}, "notes_on_the_results": {"notes": ["Aligned by the mean electrostatic potential, HSE06's valence-band top lies 0.29 eV below r²SCAN's, and its conduction-band bottom 0.22 eV above r²SCAN's, whose gap is 0.93 eV with the supercell's settings. The chemical potentials are bounded by the crystal's competing phases, calculated in our DFT code with r²SCAN at 0 K, and by O₂ at 1000 K and 1 bar, with free energies from CODATA and the NIST-JANAF tables. Any lower form of its own formula is ignored.", "p-type limit: 0.01 eV, counted from the valence-band top into the gap. With the Fermi level there, the O vacancy (2+) costs nothing. By HSE06's edges that is too near the edge to tell whether p-type doping is hindered. This is in the growth that favours p-type doping most, with chemical potentials, counted from the elements at 0 K, of −3.85 eV for La, 0.00 eV for Zn, −0.69 eV for P and −3.81 eV for O, in equilibrium with elemental Zn, solid Zn₃P₂ from the Materials Project and solid LaPO₄ from the Materials Project.", "In that growth, with the Fermi level at the valence-band top, the formation energies, in the order in which the donors would pin it, are −0.02 eV for the O vacancy (2+), 0.80 eV for Zn on O (4+), 0.76 eV for Zn on P (3+), 0.78 eV for interstitial Zn (2+), 1.23 eV for the P vacancy (3+), 0.89 eV for the P vacancy (2+, spin 1/2), 0.97 eV for Zn on P (2+, spin 1/2), 1.48 eV for P on Zn (3+), 1.55 eV for Zn on O (3+, spin 1/2), 0.61 eV for the P vacancy (+), 5.53 eV for La on P (6+), 1.91 eV for P on Zn (2+, spin 1/2), 4.78 eV for La on P (5+, spin 1/2), 4.09 eV for La on P (4+), 5.19 eV for La on O (5+), 2.12 eV for Zn on O (2+), 3.23 eV for interstitial P (3+), 1.32 eV for O on P (+), 1.42 eV for Zn on P (+), 5.84 eV for La on O (4+, spin 1/2), 4.79 eV for La on P (3+, spin 1/2), 5.08 eV for interstitial La (3+), 3.60 eV for interstitial P (2+, spin 1/2), 6.74 eV for La on O (3+), 2.34 eV for P on Zn (+), 5.04 eV for O on Zn (2+), 5.69 eV for La on P (2+), 3.11 eV for interstitial P (+), 3.52 eV for La on Zn (+) and 6.92 eV for La on P (+, spin 1/2). Where a defect costs more at a greater charge, by these energies it never takes that charge with the Fermi level in the gap. Around the O vacancy (2+), its 4 nearest La (at first 2.37 Å away) move about 0.25 Å outwards, and its 4 nearest O (at first 2.85 Å away) move about 0.15 Å inwards.", "n-type limit: 0.03 eV, counted from the conduction-band bottom into the gap. With the Fermi level there, the Zn vacancy (2−) costs nothing. By HSE06's edges that is too near the edge to tell whether n-type doping is hindered. This is in the growth that favours n-type doping most, with chemical potentials, counted from the elements at 0 K, of −3.48 eV for La, 0.00 eV for Zn, −0.69 eV for P and −4.18 eV for O, in equilibrium with elemental Zn, solid Zn₃P₂ from the Materials Project and solid LaZn₁₃ from the Materials Project.", "In that growth, with the Fermi level at the conduction-band bottom, the formation energies, in the order in which the acceptors would pin it, are −0.06 eV for the Zn vacancy (2−), 2.40 eV for Zn on P (3−), 2.49 eV for the La vacancy (3−), 3.96 eV for O on Zn (4−), 2.00 eV for O on Zn (2−), 2.13 eV for Zn on P (2−, spin 1/2), 7.31 eV for O on La (5−), 3.09 eV for interstitial O (2−), 4.71 eV for O on La (3−), 1.76 eV for Zn on La (−), 2.11 eV for Zn on P (−), 2.51 eV for the P vacancy (−), 2.64 eV for interstitial P (−), 4.01 eV for P on O (−) and 9.06 eV for La on P (2−). Where a defect costs more at a greater charge, by these energies it never takes that charge with the Fermi level in the gap. Around the Zn vacancy (2−), its 4 nearest P (at first 2.48 Å away) move about 0.1 Å outwards, and its 4 nearest Zn (at first 2.85 Å away) move about 0.2 Å inwards.", "O on La (+), O on Zn (4+), O on Zn (+), O on Zn (3+), P on La (2+), P on La (+), Zn on P (5+), Zn on P (4+) and O on La (−) are left out, since each doesn't hold that charge here, and takes electrons from the valence band or from distant atoms. La on O (+), La on O (2+), the P vacancy (3−), the P vacancy (2−), interstitial O (−), interstitial P (3−), interstitial P (2−), O on La (4−), O on Zn (3−), P on La (2−), P on La (−), La on O (−), La on P (4−), La on P (−), La on P (3−), Zn on O (2−) and Zn on O (−) are left out, since each doesn't hold that charge here, and gives electrons to the conduction band or to distant atoms. Whether a defect holds a charge was tested only in PBEsol or r²SCAN, so a state that is left out might be held with the Fermi level between r²SCAN's band edge and HSE06's. Both limits lie beyond r²SCAN's own band edges, so such a state could pin the Fermi level sooner. A hole or an electron in a wide orbital that is made of a band's own states is taken to move with that band's edge from r²SCAN to HSE06. The formation energies above include that change, which is 0.58 eV for the P vacancy (3+), 0.29 eV for the P vacancy (2+, spin 1/2), 0.58 eV for O on Zn (2+), 0.58 eV for La on P (6+), 0.29 eV for La on P (5+, spin 1/2), 0.44 eV for the P vacancy (−) and 0.44 eV for La on P (2−).", "The remaining notes are on the crystal's structure and ground state.", "At its size, the gap in r²SCAN is typically 20 to 40% too narrow, by our tests, and can be under half the real one."]}, "run_times": {"this_property": ["Our DFT code, r²SCAN single point (8 atoms, 64 k-points): 7 s on 4 vCPUs (AMD EPYC).", "Our DFT code, HSE06 single point with band energies (8 atoms, 147 k-points, bands at 2 k-points): 52 s on 16 vCPUs (AMD EPYC).", "Our DFT code, r²SCAN single point with band energies (8 atoms, 128 k-points, bands at 4 k-points): 7 s on 4 vCPUs (AMD EPYC).", "Our DFT code, r²SCAN DFPT Γ-point phonons, permittivity and Born charges with their ground state (8 atoms, 144 k-points, 486-point k-mesh for the density and further k-points of its own for the field's response): 33 s on 16 vCPUs (AMD EPYC).", "pydefect, finite-size charge corrections, 178 runs: 2 to 3 s each on 4 vCPUs, summing to 6.6 min.", "Its runs, timed or not, include those on the perfect crystal, and any on an element, but not those behind its hull of competing phases."]}}